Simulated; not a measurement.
{"formula": "Li3ZrV2Se6", "space_group": "C2/m", "property": "magnetic ground state among collinear orders", "method": {"name": "r²SCAN", "program": "dft", "known_error": "On insulators without a U in our tests, it told rightly whether a magnet has a net moment or is an antiferromagnet in 124 of 135, missed measured ordered moments by 0.4 μB on average, and gave an order to 9 of 22 that really have none. Its competing phases and elements may have used any of our builds. Put on one zero, their energies agreed within 0.13 meV per atom in nine of ten, but about one magnetic run in fifty ended in another state."}, "notes": ["The moments are spins alone, and a site's is that within a sphere whose radius is about 0.4 of its atom's shortest bond.", "A label such as Se1 counts that element's sites, in the structure's order."], "caution": "Some of these results are doubtful; see the notes after them.", "structure": {"cell": {"a": 6.528, "b": 11.115, "c": 6.797, "beta": 108.63}, "sites": [["Li", "2a", 0, 0, 0], ["Li", "4g", 0, 0.329, 0], ["Zr", "2d", 0, 0.5, 0.5], ["V", "4h", 0, 0.1559, 0.5], ["Se", "4i", 0.2432, 0, 0.7454], ["Se", "8j", 0.2541, 0.172, 0.2663]], "relaxed_in": "r²SCAN", "starting_structure": "a calculated one from the Alexandria database"}, "values": {"magnetic_order": "antiferromagnetic", "kind_of_order_is_decided_in_this_method": true, "net_moment_μB_per_formula_unit": 0.0, "site_moments_μB": {"V": [2.12, -2.12], "Se1": [0.04, -0.04]}, "list_of_orders": [{"order": "the ground state's order (spins opposed in none of the V–V pairs at 3.47 Å, half at 3.89 Å and none at 6.78 Å)", "energy_meV_per_magnetic_atom": -7.5}, {"order": "spins opposed in none of the V–V pairs at 3.47 Å, half at 3.89 Å and all at 6.78 Å", "energy_meV_per_magnetic_atom": -6.8}, {"order": "spins opposed in none of the V–V pairs at 3.47 Å, none at 3.89 Å and all at 6.78 Å", "energy_meV_per_magnetic_atom": -0.7}, {"order": "parallel spins", "energy_meV_per_magnetic_atom": 0}, {"order": "spins opposed in all of the V–V pairs at 3.47 Å, none at 3.89 Å and none at 6.78 Å", "energy_meV_per_magnetic_atom": 67}]}, "ground_state": {"method": "r²SCAN", "program": "dft", "energy_above_hull_meV_per_atom": 2}, "notes_on_the_results": {"notes": ["By their coarse meshes of k-points, the list's energies can be several meV off.", "Spins are parallel out to 3.46 Å, and opposed in half of the V–V pairs at 3.88 Å. The spins form (110) layers 1.7 to 3.7 Å apart, two up and two down.", "This is the lowest state found from 13 collinear starts. The list's distances and energies, per V, are from rougher runs with fewer k-points, on the structure relaxed from parallel spins. With the two compared states relaxed and with the full k-points, this state lies 8.8 meV per V below parallel spins. The list leaves out further states, from +6.5 up. In the list, the state at +67 is a metal.", "In its magnetic order, a distortion strains the crystal by up to 0.2%, which is averaged out in the structure that is given.", "Without a U, the gap in r²SCAN of a compound with moments on an open d shell can be several times too narrow."]}}